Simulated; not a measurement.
{"formula": "MgAg2In", "space_group": "Fm-3m", "property": "surface energy and work function", "of": {"face": "(1 0 0)", "terminations": ["MgIn, with 2 Ag at 1.67 Å beneath it as cut", "2 Ag, with MgIn at 1.67 Å beneath it as cut"]}, "method": {"name": "r²SCAN on a slab", "program": "dft", "known_error": "In our r²SCAN tests, work functions were 0.2 eV too low on average and up to 0.7 (37 faces of 16 crystals), and five elements' mean surface energies within 21% of measurement; compounds' are untested."}, "notes": ["The surface stress is rough: in our test on one face of a metal, it went from 0.8 to 1.9 N/m with the mesh and the thickness.", "The cut breaks 17.9 Ag–In (2.90 Å), 17.9 Mg–Ag (2.90 Å), 8.9 Ag–Ag (3.35 Å) and 8.9 Mg–In (3.35 Å) bonds per nm², for the two new faces together.", "The slab's two sides differ, so its energy and stress are their means, and any pair of numbers is in the order of the terminations.", "The slab is bare and stoichiometric. A learned potential (PET-OMat) chose its cut and starting positions, from which r²SCAN relaxed it, with its middle held. A reconstruction may have been missed, and no other thickness was tried."], "values": {"mean_surface_energy_J_per_m2": 1.0, "work_function_eV": [3.86, 4.05], "mean_tensile_surface_stress_averaged_over_directions_N_per_m": 1.4, "outer_atoms_move_out_from_slab_middle_A": [{"Mg": -0.06, "In": 0.14}, {"Ag": -0.09}]}, "structure": {"cell": {"a": 6.69}, "sites": [["Mg", "4a", 0, 0, 0], ["Ag", "8c", 0.25, 0.25, 0.25], ["In", "4b", 0.5, 0.5, 0.5]], "relaxed_in": "r²SCAN", "starting_structure": "a calculated one from the Materials Project", "slab": {"atoms": 20, "thickness_A": 16.7, "surface_cell": {"a": 4.73, "b": 4.73, "gamma": 90.0}}}, "ground_state": {"method": "r²SCAN", "program": "dft", "energy_above_hull_meV_per_atom": 0, "magnetic_order": "none"}, "notes_on_the_results": {"notes": ["Another cut of this face gives 0.96 J/m²."]}, "run_times": {"this_property": ["The learned potential PET-OMat, first guess at the structure, which DFT may not use (4 atoms): 11 s on 4 vCPUs (AMD EPYC).", "The learned potential PET-OMat, screening and relaxations of candidate slabs, 3 runs (at most 112 atoms): from 34 s (1 face) to 1.7 min (8 faces) on 16 vCPUs, summing to 2.9 min.", "r²SCAN relaxation in a fixed cell, 6 runs (cell with vacuum): from 16 s (16 atoms, 64 k-points, 5 steps) to 92 s (32 atoms, 40 k-points, 5 steps) on 16 vCPUs (AMD EPYC), summing to 4.9 min.", "r²SCAN single point, 8 runs: from 18 s (16 atoms, 144 k-points, cell with vacuum) to 1.7 min (32 atoms, 84 k-points, cell with vacuum) on 16 vCPUs (AMD EPYC), summing to 6.0 min.", "r²SCAN single point, 3 runs (4 atoms): from 30 s (2,448 k-points) to 50 s (3,024 k-points) on 4 vCPUs (AMD EPYC), summing to 1.8 min.", "Together these used 3.8 vCPU-hours.", "These runs were for 6 cuts of its faces together."]}}